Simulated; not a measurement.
{"material": "amorphous Y₂O₃ on monolayer MoSe₂", "family": "amorphous insulators on monolayer channels", "design": {"channel": "MoSe2", "host": "Y", "guest": null, "share": 0.4, "nitrogen": 0}, "what": "one periodic stack of amorphous Y₂O₃ and monolayer MoSe₂, with two interfaces", "formula": "Mo12Y46H8O73Se24", "method": "A stack is periodic, with one perfect trigonal prismatic sheet of 12 formula units between the two faces of a film of the insulator. The film was melted and quenched alone by the learned potential PET-MAD, with every mass set to 25 u, and four hydrogens on each face, which extra anions balance (two H₂O in an oxide). Restraints kept it within 21 Å, the anions apart, and each hydrogen on an anion near its face. That potential, with D3's dispersion, laid the sheet on the film and set the stack's height. Then r²SCAN+rVV10 relaxed its atoms for up to about eight steps at Γ, and r²SCAN at one other k-point lined up the sheet and the film's middle by the potentials at their atoms. The insulator's edges are medians over 6 cells of the glass alone, which PET-MAD quenched and r²SCAN relaxed. They are from PBE0 with 1/ε∞ of exact exchange, in one snapshot of PET-MAD's zero-point and 300 K vibrations. The sheet is cut from the 2H crystal, as r²SCAN+rVV10 relaxes that. Its edges are the free sheet's in HSE06, each moved as spin–orbit coupling moves r²SCAN's. The code is our DFT code, but for the crystal, the spin–orbit shifts and the glass's ε∞, which are VASP's.", "check_against_measurements": {"summary": "This method failed its check, against 20 barriers for holes by photoemission on MoS₂ and WS₂ of one or more layers. A change of insulator was 1.31 eV off (root mean square), where 0.5 was allowed and predicting no change gives 1.28. The values were 1.0 eV off, and the worst, one each of TiO₂ and ZnO, 2.5 eV. Three changes of channel on silica were 0.95 eV off, against 0.57. Six conduction edges by internal photoemission were from 0.4 eV too low to 1.4 eV too high. These figures are from before hydrogen was tethered to the anions in the melt. The channel's gap, which the barrier for electrons subtracts, is unchecked, as are the density, the permittivity and the bonds.", "properties": {}}, "caveats": ["The barriers rest on the dipoles of the film's faces, which the potential and the assumed amount of hydrogen set, and the standard errors leave that out. The potential feels no long-range field, and nothing keeps a film unpolarised. So a stack's barriers are for the film's middle, between faces whose own can differ by 2 eV. An insulator that is grown on a sheet may meet it quite differently, and its screening of the sheet's gap isn't included.", "A stack has a gap if r²SCAN gives it over 0.3 eV at its one k-point. The others are averaged in, and the mean is unsound if they are the majority.", "By our own rule, a cell is partly crystallised if its cations' strongest Bragg peak is over half a perfect crystal's. Glassy ones have 0.15 to 0.4 of it, and some lie between.", "The hybrid's gaps of these glasses can miss those of real films by about 2 eV either way. Silica's is 9.9 eV against a measured 8.9 (Afanas'ev and Stesmans, 2000).", "The quick quench leaves defects in some films, such as molecules of water, or silicon with under four anions."], "this_stack": {"electron_barrier_ev": 2.965, "hole_barrier_ev": 0.7, "r2scan_gap_at_one_k_point_ev": 1.215}, "mean_of_all_stacks": {"electron_barrier_ev": 2.875, "hole_barrier_ev": 0.791, "percent_with_a_gap": 100.0}, "partly_crystallised": false, "strongest_bragg_peak_of_the_cations": 0.314, "closest_pair_across_without_hydrogen": {"atoms": "Se–O", "angstrom": 2.96}, "hydrogens_on_no_anion": 0, "oxygens_with_two_or_more_hydrogens": 0, "quench_ps": 14.4, "structure_from_learned_potential": {"lattice_angstrom": [[11.46, 0.0, 0.0], [-5.73, 9.924, 0.0], [0.0, 0.0, 23.529]], "sites_fractional": [["Mo", 0.153, 0.6637, 0.0631], ["Se", 0.816, 0.3299, 0.9921], ["Se", 0.8224, 0.3326, 0.1337], ["Mo", 0.3181, 0.9958, 0.0645], ["Se", 0.9856, 0.6632, 0.9925], ["Se", 0.9853, 0.6626, 0.1326], ["Mo", 0.1531, 0.1636, 0.0613], ["Se", 0.8175, 0.8286, 0.9917], ["Se", 0.8206, 0.8309, 0.1332], ["Mo", 0.3168, 0.4953, 0.064], ["Se", 0.9844, 0.1624, 0.9912], ["Se", 0.9853, 0.1645, 0.1284], ["Mo", 0.4846, 0.8319, 0.0651], ["Se", 0.1541, 0.4985, 0.9915], ["Se", 0.1505, 0.4957, 0.1334], ["Mo", 0.4851, 0.3303, 0.0641], ["Se", 0.1535, 0.9957, 0.9919], ["Se", 0.1514, 0.999, 0.1326], ["Mo", 0.653, 0.6636, 0.0635], ["Se", 0.3208, 0.3319, 0.9921], ["Se", 0.316, 0.3285, 0.1339], ["Mo", 0.8178, 0.9955, 0.0623], ["Se", 0.4842, 0.6644, 0.9955], ["Se", 0.4852, 0.6625, 0.1341], ["Mo", 0.6542, 0.1657, 0.0649], ["Se", 0.3204, 0.8317, 0.9934], ["Se", 0.3163, 0.829, 0.1354], ["Mo", 0.8185, 0.4962, 0.0631], ["Se", 0.4854, 0.1613, 0.9957], ["Se", 0.4861, 0.1648, 0.135], ["Mo", 0.986, 0.8304, 0.0625], ["Se", 0.652, 0.4972, 0.9937], ["Se", 0.6517, 0.4968, 0.1335], ["Mo", 0.9852, 0.3322, 0.0611], ["Se", 0.6511, 0.9987, 0.9947], ["Se", 0.654, 0.9981, 0.1345], ["O", 0.0389, 0.9632, 0.4548], ["O", 0.4485, 0.39, 0.3078], ["Y", 0.2114, 0.5257, 0.6185], ["O", 0.3803, 0.8269, 0.3112], ["O", 0.1722, 0.554, 0.7142], ["Y", 0.5881, 0.9845, 0.306], ["O", 0.85, 0.1941, 0.6692], ["Y", 0.831, 0.3799, 0.6606], ["Y", 0.3285, 0.861, 0.5694], ["O", 0.4698, 0.0873, 0.7986], ["O", 0.4006, 0.2074, 0.5303], ["Y", 0.4418, 0.4734, 0.3988], ["Y", 0.1495, 0.4937, 0.4603], ["O", 0.6096, 0.2932, 0.6533], ["Y", 0.5286, 0.4458, 0.6856], ["O", 0.9445, 0.3521, 0.4244], ["Y", 0.2658, 0.9461, 0.3149], ["O", 0.2979, 0.545, 0.5346], ["O", 0.3847, 0.5264, 0.6832], ["O", 0.6045, 0.9339, 0.3923], ["O", 0.5636, 0.8265, 0.8798], ["O", 0.0541, 0.7195, 0.7736], ["Y", 0.3759, 0.8149, 0.4179], ["Y", 0.9659, 0.2219, 0.5678], ["O", 0.4129, 0.7513, 0.6147], ["O", 0.606, 0.18, 0.4652], ["Y", 0.679, 0.0405, 0.4777], ["Y", 0.9792, 0.6013, 0.5486], ["Y", 0.2422, 0.8676, 0.8153], ["O", 0.897, 0.0467, 0.3577], ["O", 0.4814, 0.1062, 0.3149], ["O", 0.2908, 0.2697, 0.4342], ["O", 0.4775, 0.8617, 0.5026], ["O", 0.9083, 0.794, 0.3497], ["O", 0.7455, 0.1587, 0.8296], ["Y", 0.1421, 0.0995, 0.6557], ["O", 0.8917, 0.7317, 0.5637], ["O", 0.569, 0.9633, 0.7143], ["O", 0.1797, 0.0908, 0.3117], ["O", 0.6831, 0.6534, 0.7253], ["O", 0.8623, 0.5006, 0.8519], ["O", 0.7057, 0.7714, 0.4811], ["Y", 0.9387, 0.3119, 0.3274], ["O", 0.7177, 0.5354, 0.2652], ["O", 0.4916, 0.5128, 0.4895], ["Y", 0.9715, 0.9707, 0.2902], ["O", 0.7419, 0.1489, 0.5601], ["O", 0.1849, 0.3122, 0.6157], ["Y", 0.5866, 0.9686, 0.8064], ["O", 0.879, 0.0742, 0.4834], ["O", 0.0137, 0.1891, 0.2574], ["O", 0.3347, 0.4078, 0.8116], ["Y", 0.3723, 0.2364, 0.8062], ["O", 0.608, 0.5673, 0.6006], ["Y", 0.7757, 0.389, 0.4367], ["O", 0.1141, 0.3014, 0.4965], ["O", 0.9958, 0.4288, 0.5879], ["O", 0.5601, 0.5877, 0.8798], ["Y", 0.3092, 0.3432, 0.5304], ["O", 0.9883, 0.0512, 0.594], ["Y", 0.0559, 0.7917, 0.4243], ["Y", 0.6737, 0.7434, 0.8124], ["Y", 0.8235, 0.5909, 0.7643], ["Y", 0.7929, 0.7429, 0.6453], ["O", 0.2924, 0.9552, 0.4102], ["O", 0.5878, 0.6596, 0.3551], ["O", 0.1516, 0.6969, 0.6068], ["Y", 0.6736, 0.0074, 0.634], ["Y", 0.5175, 0.7, 0.5465], ["Y", 0.3706, 0.5924, 0.8584], ["Y", 0.2158, 0.3727, 0.7362], ["O", 0.7932, 0.961, 0.7868], ["O", 0.7078, 0.8525, 0.5963], ["O", 0.0641, 0.832, 0.2533], ["O", 0.3028, 0.8604, 0.7295], ["O", 0.5753, 0.3705, 0.4034], ["O", 0.6014, 0.3995, 0.7693], ["O", 0.1608, 0.7006, 0.4842], ["Y", 0.2384, 0.6023, 0.3101], ["O", 0.1919, 0.0288, 0.8203], ["O", 0.8818, 0.5974, 0.67], ["O", 0.244, 0.9767, 0.6388], ["O", 0.8093, 0.4129, 0.3447], ["O", 0.0338, 0.4969, 0.2785], ["Y", 0.061, 0.1584, 0.4233], ["Y", 0.2394, 0.3067, 0.2823], ["O", 0.0638, 0.1508, 0.7337], ["Y", 0.6058, 0.333, 0.3108], ["Y", 0.5676, 0.6025, 0.2692], ["O", 0.9885, 0.8851, 0.6948], ["O", 0.4973, 0.0312, 0.6098], ["O", 0.1515, 0.3576, 0.3516], ["Y", 0.3961, 0.729, 0.7084], ["O", 0.862, 0.7577, 0.822], ["O", 0.6913, 0.8561, 0.2647], ["O", 0.5232, 0.316, 0.8789], ["Y", 0.927, 0.6153, 0.2994], ["Y", 0.8907, 0.1855, 0.7615], ["O", 0.4764, 0.7243, 0.7881], ["O", 0.7465, 0.1883, 0.2716], ["O", 0.8803, 0.6083, 0.4582], ["Y", 0.9906, 0.9536, 0.7818], ["Y", 0.6979, 0.5753, 0.5156], ["O", 0.1243, 0.723, 0.3508], ["Y", 0.4113, 0.1707, 0.4389], ["Y", 0.7525, 0.8354, 0.3923], ["Y", 0.4345, 0.0752, 0.6931], ["O", 0.3472, 0.234, 0.7101], ["Y", 0.8995, 0.9145, 0.526], ["Y", 0.0569, 0.5297, 0.7988], ["O", 0.8506, 0.3911, 0.753], ["O", 0.3447, 0.5289, 0.2583], ["O", 0.2333, 0.678, 0.8494], ["Y", 0.1044, 0.7757, 0.6824], ["Y", 0.5886, 0.226, 0.5625], ["O", 0.0659, 0.3508, 0.8011], ["O", 0.315, 0.6055, 0.4012], ["O", 0.759, 0.4254, 0.5381], ["Y", 0.6801, 0.3008, 0.8242], ["H", 0.0795, 0.835, 0.213], ["H", 0.9859, 0.198, 0.2198], ["H", 0.7675, 0.2102, 0.232], ["H", 0.7078, 0.885, 0.2255], ["H", 0.8688, 0.5604, 0.8819], ["H", 0.55, 0.4984, 0.8766], ["H", 0.6072, 0.8602, 0.9157], ["H", 0.4938, 0.2751, 0.9157]]}, "structure_after_r2scan": {"lattice_angstrom": [[11.46, 0.0, 0.0], [-5.73, 9.924, 0.0], [0.0, 0.0, 23.529]], "sites_fractional": [["Mo", 0.0848, 0.6485, 0.0632], ["Se", 0.749, 0.3166, 0.9932], ["Se", 0.753, 0.3175, 0.1352], ["Mo", 0.2491, 0.9815, 0.0645], ["Se", 0.9171, 0.6479, 0.9929], ["Se", 0.9188, 0.6494, 0.1342], ["Mo", 0.0832, 0.1495, 0.0626], ["Se", 0.7517, 0.8141, 0.9923], ["Se", 0.752, 0.8163, 0.1324], ["Mo", 0.2502, 0.4828, 0.0634], ["Se", 0.917, 0.1498, 0.991], ["Se", 0.9153, 0.1493, 0.1317], ["Mo", 0.4178, 0.8175, 0.0629], ["Se", 0.0845, 0.483, 0.9918], ["Se", 0.0841, 0.4818, 0.1342], ["Mo", 0.4176, 0.3169, 0.0646], ["Se", 0.0848, 0.9826, 0.9923], ["Se", 0.0824, 0.9846, 0.1339], ["Mo", 0.5836, 0.6484, 0.063], ["Se", 0.2523, 0.3166, 0.9926], ["Se", 0.2489, 0.3159, 0.1341], ["Mo", 0.7501, 0.9829, 0.062], ["Se", 0.417, 0.6494, 0.9928], ["Se", 0.4174, 0.6506, 0.1335], ["Mo", 0.5848, 0.1506, 0.0653], ["Se", 0.2503, 0.817, 0.9925], ["Se", 0.2515, 0.8147, 0.1343], ["Mo", 0.7503, 0.4829, 0.0647], ["Se", 0.4161, 0.1479, 0.9956], ["Se", 0.4165, 0.1491, 0.1357], ["Mo", 0.9191, 0.816, 0.063], ["Se", 0.5844, 0.482, 0.9938], ["Se", 0.5836, 0.4838, 0.1352], ["Mo", 0.9175, 0.3169, 0.0625], ["Se", 0.5832, 0.987, 0.9932], ["Se", 0.585, 0.982, 0.1346], ["O", 0.0627, 0.9706, 0.4541], ["O", 0.461, 0.3947, 0.3088], ["Y", 0.229, 0.5316, 0.6197], ["O", 0.4038, 0.8266, 0.3132], ["O", 0.1927, 0.5614, 0.7147], ["Y", 0.6127, 0.9838, 0.3051], ["O", 0.8709, 0.2001, 0.6683], ["Y", 0.8507, 0.3854, 0.6594], ["Y", 0.3475, 0.8641, 0.5686], ["O", 0.4919, 0.0961, 0.7972], ["O", 0.419, 0.2154, 0.5317], ["Y", 0.4543, 0.4768, 0.3997], ["Y", 0.1662, 0.5023, 0.4654], ["O", 0.6296, 0.2983, 0.6538], ["Y", 0.5484, 0.4534, 0.6852], ["O", 0.9641, 0.361, 0.4247], ["Y", 0.2942, 0.9493, 0.3132], ["O", 0.3167, 0.551, 0.536], ["O", 0.405, 0.5335, 0.6837], ["O", 0.6268, 0.9389, 0.3924], ["O", 0.5842, 0.8362, 0.8806], ["O", 0.0743, 0.7273, 0.7734], ["Y", 0.3973, 0.8175, 0.4174], ["Y", 0.9846, 0.2265, 0.5691], ["O", 0.4337, 0.7583, 0.6149], ["O", 0.6215, 0.1835, 0.4659], ["Y", 0.696, 0.0444, 0.4784], ["Y", 0.9967, 0.6088, 0.5492], ["Y", 0.2627, 0.8727, 0.8146], ["O", 0.9215, 0.0514, 0.3552], ["O", 0.513, 0.1108, 0.3027], ["O", 0.3066, 0.2754, 0.4354], ["O", 0.4972, 0.8648, 0.5023], ["O", 0.9287, 0.7928, 0.3509], ["O", 0.7661, 0.1655, 0.8289], ["Y", 0.1608, 0.1047, 0.6564], ["O", 0.9079, 0.7371, 0.5626], ["O", 0.59, 0.9702, 0.714], ["O", 0.2104, 0.0932, 0.3106], ["O", 0.704, 0.6611, 0.7246], ["O", 0.8817, 0.5095, 0.8509], ["O", 0.7265, 0.7761, 0.4799], ["Y", 0.9531, 0.3158, 0.331], ["O", 0.7317, 0.5365, 0.2653], ["O", 0.5083, 0.5178, 0.4897], ["Y", 0.0023, 0.9707, 0.2918], ["O", 0.7615, 0.1564, 0.5601], ["O", 0.2015, 0.318, 0.6176], ["Y", 0.6065, 0.976, 0.8059], ["O", 0.897, 0.0786, 0.4821], ["O", 0.0466, 0.1608, 0.2418], ["O", 0.3553, 0.4144, 0.812], ["Y", 0.3942, 0.2435, 0.8054], ["O", 0.627, 0.5757, 0.6001], ["Y", 0.791, 0.3915, 0.4375], ["O", 0.1316, 0.3075, 0.4974], ["O", 0.0157, 0.4353, 0.5859], ["O", 0.5772, 0.5958, 0.8816], ["Y", 0.3265, 0.35, 0.5317], ["O", 0.0093, 0.055, 0.5934], ["Y", 0.0782, 0.7969, 0.4239], ["Y", 0.6931, 0.7492, 0.8113], ["Y", 0.8434, 0.5971, 0.7626], ["Y", 0.814, 0.7516, 0.6445], ["O", 0.3204, 0.9629, 0.4071], ["O", 0.6044, 0.6617, 0.3564], ["O", 0.1707, 0.7022, 0.607], ["Y", 0.6923, 0.0133, 0.6333], ["Y", 0.5383, 0.7051, 0.5472], ["Y", 0.3884, 0.5994, 0.8569], ["Y", 0.2361, 0.3775, 0.736], ["O", 0.8128, 0.9655, 0.7873], ["O", 0.7292, 0.8613, 0.5949], ["O", 0.086, 0.8284, 0.2537], ["O", 0.3242, 0.8659, 0.7294], ["O", 0.5887, 0.3718, 0.4043], ["O", 0.6211, 0.4079, 0.7696], ["O", 0.1841, 0.713, 0.4856], ["Y", 0.2532, 0.6015, 0.3114], ["O", 0.2137, 0.0343, 0.8196], ["O", 0.9024, 0.6036, 0.6684], ["O", 0.2639, 0.984, 0.6402], ["O", 0.8182, 0.4052, 0.3434], ["O", 0.0477, 0.4982, 0.2801], ["Y", 0.079, 0.1646, 0.4238], ["Y", 0.254, 0.3056, 0.2791], ["O", 0.0829, 0.1547, 0.7348], ["Y", 0.6145, 0.3367, 0.3123], ["Y", 0.5821, 0.6051, 0.2706], ["O", 0.0073, 0.8901, 0.6952], ["O", 0.5156, 0.0363, 0.609], ["O", 0.1632, 0.3555, 0.3465], ["Y", 0.4174, 0.7357, 0.708], ["O", 0.8796, 0.761, 0.8228], ["O", 0.7039, 0.8508, 0.2671], ["O", 0.544, 0.3159, 0.8803], ["Y", 0.9422, 0.6153, 0.3018], ["Y", 0.9105, 0.1904, 0.7609], ["O", 0.4959, 0.7323, 0.7884], ["O", 0.799, 0.1674, 0.2652], ["O", 0.9013, 0.611, 0.4572], ["Y", 0.0109, 0.9579, 0.7826], ["Y", 0.7155, 0.5804, 0.5145], ["O", 0.1464, 0.7255, 0.3513], ["Y", 0.4249, 0.1744, 0.4416], ["Y", 0.7718, 0.8399, 0.3914], ["Y", 0.4549, 0.081, 0.6928], ["O", 0.3665, 0.2436, 0.7106], ["Y", 0.9199, 0.9208, 0.5247], ["Y", 0.0747, 0.5347, 0.7976], ["O", 0.8701, 0.3977, 0.7518], ["O", 0.3595, 0.5303, 0.2567], ["O", 0.2498, 0.6822, 0.8504], ["Y", 0.1259, 0.7834, 0.6824], ["Y", 0.6073, 0.2315, 0.5629], ["O", 0.0853, 0.3571, 0.8001], ["O", 0.3263, 0.6023, 0.4027], ["O", 0.7767, 0.431, 0.538], ["Y", 0.7013, 0.3082, 0.8233], ["H", 0.1021, 0.8309, 0.2135], ["H", 0.9651, 0.1658, 0.2376], ["H", 0.7817, 0.2165, 0.2362], ["H", 0.7364, 0.8885, 0.2299], ["H", 0.8888, 0.579, 0.8762], ["H", 0.5691, 0.5075, 0.8777], ["H", 0.6352, 0.8693, 0.9151], ["H", 0.5077, 0.2599, 0.9135]]}, "definitions": "The barrier for holes is the channel's valence edge less the insulator's, and that for electrons is the insulator's conduction edge less the channel's. By our own rule, the glass's valence edge passes over one filled level for every 20 anions, which in oxides usually puts it 0.2 to 0.7 eV under the highest, and with nitrogen can put it further. Its conduction edge passes over up to as many empty levels that are spread over fewer than ten atoms.", "run_times": ["r²SCAN and HSE06 on the channel in our DFT code, 2 runs (3 to 12 atoms): 10 to 58 s each on 16 vCPUs (AMD EPYC).", "melt, quench and vibrations of the glass with PET-MAD, 6 runs (100 atoms): 794 to 1,457 s each on 4 vCPUs (AMD EPYC, Intel Xeon).", "r²SCAN relaxation of the glass in our DFT code, 6 runs (100 atoms): 71 to 793 s each on 16 vCPUs (AMD EPYC, Intel Xeon).", "levels of the glass in our DFT code, once with HSE06 and twice with dielectric-dependent PBE0, 6 runs (100 atoms): 268 to 374 s each on 16 vCPUs (AMD EPYC, Intel Xeon).", "melt and quench of the film with PET-MAD, 16 runs (127 atoms): 957 to 2,877 s each on 4 vCPUs (AMD EPYC, Intel Xeon).", "relaxation of the sheet on the film with PET-MAD and D3, 16 runs (163 atoms): 253 to 617 s each on 4 vCPUs (AMD EPYC, Intel Xeon).", "r²SCAN+rVV10 relaxation of the stack in our DFT code, 16 runs (163 atoms): 69 to 204 s each on 16 vCPUs (AMD EPYC, Intel Xeon)."]}